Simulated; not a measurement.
{"material": "amorphous SiO₂/largely crystalline HfO₂ with an oxide layer of 75% La and 25% Zr", "family": "dipole layers between amorphous silica and largely crystalline hafnia", "design": {"dopant": "La", "codopant": "Zr", "share": 25}, "added_cations_1e14_per_cm2": {"La": 5.44, "Zr": 1.81}, "method": "Learned potentials made this structure. NEP89 quenched the two films, and PET-MAD relaxed them, and then, with every mass set to 25 u, melted the middle of the stack at 5000 K, held it at 3200 K for 4.5 ps, cooled it to 1400 K in 9 ps and then to 100 K, and relaxed it. r²SCAN at 500 eV (PAW, Γ point, dipole correction) then relaxed it for up to 12 steps, towards 0.12 eV/Å. Atoms tagged 0 stayed where the potentials put them, and those tagged 2 moved as one body. The undoped stacks' and crystalline oxides' values were calculated beforehand in the DFT code, with the same PAW files. A threshold shift is the vacuum step of a blank, which is the same stack with a layer of HfO₂, less this stack's.", "check_against_measurements": "This method missed its check: for six elements, differences between mean shifts were 0.32 V off, where 0.25 was allowed and predicting no change gives 0.44. That supports a large change's direction, and not its size. The other quantities are unchecked. No measured shift was compared for Zr.", "limits": "There is no silicon channel, gate metal or fixed charge, and the layer was put at the interface by hand. The potentials have no explicit long-range electrostatics. PET-MAD's energies favour large dipoles more than r²SCAN's do, so it probably exaggerates differences between layers. The slab's free faces can set its gap. The melt's height is fixed by an assumed volume for each oxide, which the added thickness mostly repeats.", "note": "This is one small glass. Its step scatters from glass to glass by 0.6 to 1.2 V, depending on the layer, so only the mean of many is a prediction. A state's shares are as the DFT code divides it among the atoms, and another division would give other shares.", "zero_of_the_shifts": "The blank only adds HfO₂ to HfO₂, which should shift nothing, yet its vacuum step lies 0.26 ± 0.05 V from that of the stack with no layer, for an unknown cause. So the zero of these shifts is unsure by about that much, and those from the blank were mostly more negative than the measured ones.", "threshold_shift_of_all_cells_V": {"mean": -0.582, "standard_error": 0.071, "cells": 128, "mean_from_the_stack_with_no_layer": -0.317}, "r2SCAN": {"vacuum_step_hafnia_less_silica_eV": -0.157, "slab_gap_eV": 4.232, "highest_filled_state_shares": {"O": 0.95, "Si": 0.0, "Hf": 0.05, "Zr": 0.0, "La": 0.0}, "lowest_empty_state_shares": {"O": 0.47, "Si": 0.07, "Hf": 0.07, "Zr": 0.1, "La": 0.28}, "threshold_shift_V": -0.811, "largest_force_left_eV_per_angstrom": 0.699, "dopants": {"La": {"effective_coordination_number": 5.15, "oxygen_bond_angstrom": 2.418, "share_of_its_oxygens_on_Si": 0.44, "share_of_its_oxygens_on_Hf": 0.59}, "Zr": {"effective_coordination_number": 5.01, "oxygen_bond_angstrom": 2.07, "share_of_its_oxygens_on_Si": 0.3, "share_of_its_oxygens_on_Hf": 0.5}}, "Si_O_Si_bridges": 40, "oxygens_on_one_Si": 16, "O_O_bonds": 0}, "structure_from_the_learned_potentials": {"cell_angstrom": [10.5, 10.5, 29.0], "elements": "O O O Si O O Si O O Si Si Si O O Si Si O Si O Si O Si Si Si O O Si O Si O O O Si Si O O Si O O Si O O Si O O O O O O O O O O Si O Si Si O O Si O O O O O O O O Si O O O O Hf Hf O O O O O O O O Hf Hf O O Hf O O O Hf O O O O Hf Hf O O O O Hf O Hf O O O Hf O Hf Hf O O O O O Hf Hf Hf O O O Hf Hf O O Hf O Hf O O O Hf O Hf O O O O Hf O Hf O O O O O O Zr O O O La Zr La O O O La La O O La La", "tags": "011011110011110001000010000011011101011110111101000011001110011110001010212112212221211212111111112222111222212212111221122122111222221121122211111111111111111111111", "positions_angstrom": [[9.99, 1.163, 5.27], [6.695, 0.816, 11.036], [9.389, 2.887, 11.967], [6.334, 0.602, 7.06], [4.827, 2.529, 16.22], [8.901, 1.142, 9.91], [9.152, 2.696, 10.392], [2.13, 9.872, 13.642], [8.33, 4.993, 7.762], [7.31, 4.896, 9.026], [1.169, 2.804, 8.635], [4.213, 8.54, 9.742], [7.865, 9.026, 10.366], [1.15, 6.51, 10.579], [10.016, 8.405, 7.65], [2.273, 7.023, 6.88], [2.165, 5.665, 5.982], [7.716, 7.47, 10.989], [5.89, 4.426, 8.346], [10.462, 2.546, 6.059], [2.137, 4.033, 8.051], [7.879, 7.685, 5.836], [10.141, 8.516, 16.26], [8.198, 4.75, 6.146], [9.816, 9.944, 7.15], [5.176, 10.099, 6.508], [4.969, 8.501, 6.73], [7.59, 0.715, 6.041], [5.275, 0.2, 11.587], [7.16, 6.287, 9.934], [8.616, 7.689, 7.274], [0.896, 2.329, 16.261], [0.107, 7.722, 10.68], [0.906, 10.13, 12.628], [2.608, 6.528, 8.405], [7.934, 3.674, 9.924], [9.007, 10.452, 5.825], [0.651, 8.804, 11.715], [3.76, 7.183, 10.487], [7.646, 0.08, 9.904], [4.638, 5.057, 17.079], [3.49, 7.952, 6.285], [1.557, 3.258, 15.026], [7.917, 1.988, 20.303], [1.467, 0.721, 11.427], [5.43, 0.231, 13.188], [8.546, 9.016, 5.073], [9.258, 7.032, 11.241], [6.987, 0.029, 8.425], [0.841, 7.789, 6.929], [8.214, 6.169, 5.303], [1.482, 3.083, 5.698], [2.804, 4.203, 15.55], [3.872, 3.731, 16.674], [6.249, 7.796, 5.992], [5.566, 3.624, 6.947], [2.623, 6.105, 9.997], [7.041, 7.644, 12.468], [2.182, 1.655, 9.159], [2.477, 4.132, 6.466], [10.492, 2.224, 7.642], [0.164, 3.241, 9.863], [5.177, 9.262, 10.832], [2.954, 9.625, 9.598], [4.586, 7.576, 17.456], [5.664, 2.043, 7.26], [4.088, 3.887, 6.319], [4.992, 8.235, 8.319], [2.635, 0.573, 10.285], [6.736, 4.058, 5.899], [10.32, 8.381, 9.228], [9.41, 3.754, 5.716], [3.636, 0.29, 21.913], [3.794, 0.182, 19.809], [2.224, 5.547, 22.398], [10.332, 6.17, 19.903], [7.363, 10.447, 18.151], [8.844, 2.048, 23.878], [8.846, 9.044, 23.879], [0.719, 5.476, 16.857], [1.108, 0.298, 22.113], [6.36, 3.799, 22.113], [0.787, 9.048, 23.925], [1.128, 5.347, 18.856], [10.14, 0.297, 23.505], [10.355, 0.627, 18.323], [5.101, 1.547, 19.136], [2.225, 9.047, 22.398], [6.535, 3.711, 18.547], [8.845, 5.549, 23.88], [2.131, 7.248, 18.422], [8.54, 3.785, 19.517], [8.367, 2.295, 17.789], [2.465, 0.197, 18.216], [2.87, 3.388, 17.957], [6.646, 8.466, 15.416], [8.784, 7.422, 19.711], [9.339, 1.548, 16.312], [8.888, 7.292, 21.921], [3.594, 9.045, 23.871], [8.888, 0.293, 21.922], [0.786, 2.048, 23.926], [6.324, 1.645, 17.544], [7.667, 9.059, 20.352], [3.846, 7.375, 19.604], [6.36, 0.3, 22.113], [3.635, 3.794, 21.915], [1.107, 3.797, 22.11], [4.888, 7.297, 23.5], [0.136, 3.472, 19.111], [7.476, 9.048, 22.406], [2.223, 2.048, 22.398], [6.646, 4.865, 13.354], [6.034, 2.047, 23.926], [5.227, 5.979, 19.542], [9.435, 9.947, 15.887], [9.852, 8.095, 17.824], [4.887, 0.296, 23.498], [10.14, 3.797, 23.504], [1.411, 1.987, 18.48], [5.185, 0.075, 16.703], [1.11, 7.296, 22.112], [6.361, 7.299, 22.115], [6.503, 5.667, 17.875], [4.888, 3.797, 23.499], [6.035, 5.547, 23.927], [4.367, 6.831, 14.414], [6.086, 8.904, 17.375], [9.995, 0.134, 13.209], [7.475, 2.048, 22.405], [3.593, 2.045, 23.869], [3.595, 5.548, 23.87], [0.788, 5.546, 23.925], [10.14, 7.296, 23.504], [2.428, 1.922, 20.223], [1.1, 9.092, 18.614], [3.637, 7.293, 21.914], [7.592, 1.266, 15.32], [2.448, 9.05, 20.248], [8.885, 3.796, 21.922], [7.475, 5.548, 22.407], [6.034, 9.05, 23.926], [8.714, 0.154, 19.721], [2.639, 5.474, 20.2], [10.154, 9.143, 20.01], [3.997, 1.074, 11.046], [7.748, 5.541, 20.245], [9.636, 7.34, 15.258], [4.954, 9.122, 19.417], [9.342, 5.361, 16.039], [2.305, 2.231, 13.996], [7.18, 5.784, 15.893], [2.794, 4.643, 10.628], [7.614, 3.014, 13.561], [6.245, 6.628, 14.222], [4.489, 3.811, 19.845], [9.045, 3.453, 15.362], [8.651, 5.125, 17.882], [1.257, 8.783, 16.408], [1.401, 3.445, 12.04], [7.946, 9.722, 13.988], [0.691, 4.258, 14.11], [7.302, 7.484, 18.259], [2.826, 6.824, 16.026], [3.708, 0.446, 14.856]]}, "structure_after_r2SCAN": {"cell_angstrom": [10.5, 10.5, 29.0], "elements": "O O O Si O O Si O O Si Si Si O O Si Si O Si O Si O Si Si Si O O Si O Si O O O Si Si O O Si O O Si O O Si O O O O O O O O O O Si O Si Si O O Si O O O O O O O O Si O O O O Hf Hf O O O O O O O O Hf Hf O O Hf O O O Hf O O O O Hf Hf O O O O Hf O Hf O O O Hf O Hf Hf O O O O O Hf Hf Hf O O O Hf Hf O O Hf O Hf O O O Hf O Hf O O O O Hf O Hf O O O O O O Zr O O O La Zr La O O O La La O O La La", "tags": "011011110011110001000010000011011101011110111101000011001110011110001010212112212221211212111111112222111222212212111221122122111222221121122211111111111111111111111", "positions_angstrom": [[9.99, 1.163, 5.27], [6.704, 0.81, 11.016], [9.381, 2.937, 11.973], [6.334, 0.602, 7.06], [5.586, 2.352, 15.676], [8.909, 1.172, 9.909], [9.142, 2.727, 10.413], [2.248, 9.847, 13.47], [8.33, 4.993, 7.762], [7.31, 4.896, 9.026], [1.169, 2.805, 8.623], [4.232, 8.545, 9.734], [7.938, 9.044, 10.343], [1.224, 6.518, 10.622], [10.016, 8.405, 7.65], [2.273, 7.023, 6.88], [2.165, 5.665, 5.982], [7.764, 7.454, 10.868], [5.89, 4.426, 8.346], [10.462, 2.546, 6.059], [2.137, 4.033, 8.051], [7.879, 7.685, 5.836], [10.707, 8.246, 15.868], [8.198, 4.75, 6.146], [9.816, 9.944, 7.15], [5.176, 10.099, 6.508], [4.969, 8.501, 6.73], [7.59, 0.715, 6.041], [5.293, 0.176, 11.566], [7.134, 6.322, 9.835], [8.616, 7.689, 7.274], [1.656, 2.088, 15.913], [0.138, 7.7, 10.666], [0.954, 10.169, 12.574], [2.608, 6.528, 8.405], [7.936, 3.691, 9.915], [9.007, 10.452, 5.825], [0.493, 8.814, 11.754], [3.793, 7.197, 10.485], [7.666, 0.1, 9.896], [5.556, 4.997, 16.027], [3.49, 7.952, 6.285], [2.14, 3.164, 14.721], [8.572, 1.765, 19.826], [1.444, 0.673, 11.298], [5.488, 0.085, 13.152], [8.546, 9.016, 5.073], [9.281, 6.931, 11.089], [6.987, 0.029, 8.425], [0.841, 7.789, 6.929], [8.214, 6.169, 5.303], [1.482, 3.083, 5.698], [3.497, 3.999, 15.042], [4.685, 3.624, 16.082], [6.249, 7.796, 5.992], [5.566, 3.624, 6.947], [2.678, 6.12, 9.989], [7.129, 7.565, 12.352], [2.217, 1.678, 9.128], [2.477, 4.132, 6.466], [10.492, 2.224, 7.642], [0.152, 3.252, 9.831], [5.229, 9.255, 10.781], [2.973, 9.616, 9.547], [4.81, 7.577, 17.003], [5.664, 2.043, 7.26], [4.088, 3.887, 6.319], [4.992, 8.235, 8.319], [2.666, 0.564, 10.232], [6.736, 4.058, 5.899], [10.377, 8.374, 9.212], [9.41, 3.754, 5.716], [4.318, 0.026, 21.415], [4.502, -0.082, 19.331], [2.905, 5.283, 21.9], [10.764, 5.645, 19.489], [7.951, 10.134, 17.735], [9.526, 1.784, 23.38], [9.528, 8.78, 23.381], [1.434, 5.019, 16.541], [1.79, 0.033, 21.615], [7.041, 3.534, 21.615], [1.468, 8.784, 23.427], [1.758, 5.073, 18.508], [10.822, 0.032, 23.007], [11.157, 0.336, 17.932], [5.784, 1.256, 18.665], [2.906, 8.783, 21.9], [7.19, 3.361, 17.863], [9.527, 5.284, 23.382], [2.573, 6.954, 18.045], [9.325, 3.551, 19.071], [9.176, 1.876, 17.406], [3.232, -0.009, 17.665], [3.78, 3.261, 17.449], [7.164, 8.004, 15.182], [9.386, 7.148, 19.208], [10.012, 1.214, 15.786], [9.569, 7.027, 21.423], [4.276, 8.78, 23.373], [9.57, 0.028, 21.424], [1.467, 1.784, 23.428], [7.046, 1.361, 17.043], [8.331, 8.792, 19.85], [4.415, 7.066, 19.044], [7.042, 0.035, 21.615], [4.316, 3.53, 21.417], [1.788, 3.533, 21.612], [5.569, 7.033, 23.002], [0.879, 3.139, 18.716], [8.158, 8.784, 21.908], [2.904, 1.784, 21.9], [6.358, 4.69, 12.974], [6.715, 1.783, 23.428], [5.748, 5.641, 18.637], [9.832, 9.569, 15.547], [10.474, 7.753, 17.417], [5.569, 0.032, 23.0], [10.822, 3.532, 23.006], [2.187, 1.773, 18.006], [5.834, -0.211, 16.208], [1.791, 7.032, 21.614], [7.043, 7.034, 21.617], [7.3, 5.274, 17.212], [5.569, 3.532, 23.001], [6.716, 5.282, 23.429], [4.561, 7.063, 13.946], [6.554, 8.624, 17.092], [10.15, 0.314, 13.292], [8.156, 1.784, 21.907], [4.274, 1.781, 23.37], [4.276, 5.284, 23.372], [1.469, 5.282, 23.427], [10.822, 7.032, 23.006], [3.192, 1.679, 19.729], [1.715, 8.909, 18.192], [4.318, 7.028, 21.415], [8.065, 1.071, 15.129], [3.104, 8.824, 19.734], [9.567, 3.531, 21.424], [8.157, 5.284, 21.909], [6.716, 8.785, 23.428], [9.368, -0.066, 19.204], [3.33, 5.224, 19.762], [10.778, 8.854, 19.555], [4.021, 1.045, 11.01], [8.265, 5.212, 19.715], [10.523, 6.985, 14.875], [5.637, 8.793, 19.05], [10.154, 5.009, 15.498], [2.573, 2.167, 13.539], [8.024, 5.219, 15.131], [2.904, 4.641, 10.532], [7.677, 3.145, 13.733], [6.391, 6.382, 13.921], [5.301, 3.504, 19.408], [9.776, 3.034, 14.943], [9.348, 4.755, 17.345], [1.8, 8.708, 16.034], [1.525, 3.426, 11.86], [8.015, 9.59, 13.821], [1.218, 4.332, 14.035], [7.888, 7.133, 17.741], [3.13, 6.62, 15.556], [3.834, 0.151, 14.862]]}, "run_times": ["melt and quench of 2 cells with the learned potential PET-MAD, 64 runs (165 atoms): 2,070 to 5,464 s each on 4 vCPUs (AMD EPYC, Intel Xeon).", "r²SCAN relaxation, 128 runs (165 atoms): 116 to 907 s each on 16 vCPUs (AMD EPYC, Intel Xeon).", "HSE06 single point, 4 runs (165 atoms): 551 to 879 s each on 16 vCPUs (AMD EPYC, Intel Xeon)."]}